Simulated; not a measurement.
{"formula": "Tl4CaPu3O12", "space_group": "Im-3m", "property": "relaxed structure and formation energy", "method": {"name": "r²SCAN", "program": "dft", "known_error": "On compounds of Pa to Cm in our tests, with or without rVV10, it missed over 50 measured formation enthalpies by 0.07 to 0.08 eV per atom and 147 volumes by 2.2% on average."}, "notes": ["A learned potential took the relaxation's first steps, and DFT finished it. No distortion of lower symmetry was looked for, except any that an order of spins or orbitals brings, so the crystal may be unstable against one.", "The values with spin–orbit coupling rest on a further run, with no atom moved and the spins started along c. All the others leave it out. With Pa to Cm we haven't tested the coupling's effect on the formation energy against measurement, and it can differ much between functionals and between programs.", "The hull is built from a list of measured and predicted phases of these elements, in the same method. Most of those were relaxed by a learned potential and then loosely by DFT, which in a few left the potential's cell as it was.", "In our tests the cohesive energies of Th to Cm missed by up to 1 eV per atom.", "Without spin–orbit coupling, which lowers free atoms of Tl, Pb, Bi and Po, the cohesive energy is too high.", "The density takes Pu's mass number as 244.", "A label such as O1 counts that element's sites, in the structure's order.", "The formation energy is relative to hcp Tl, fcc Ca, distorted δ-Pu (not its usual form, antiferromagnetic in r²SCAN, unlike the real metal) and O₂ molecules.", "Our list of phases has no other structure of this formula, so none was compared.", "A partly filled 5f shell has several states in r²SCAN, and a calculation can end in one that is up to 0.1 eV per atom above the lowest, with another gap and another ranking of the magnetic orders.", "The moments on plutonium are the spins alone, without the orbital moment, which opposes the spin and is usually as large or larger. The real moments on plutonium, and their order, may be quite different, or they may vanish.", "Plutonium has no stable isotope, so this crystal is radioactive.", "Its two gaps alone don't show whether spin–orbit coupling has inverted the bands.", "With spin–orbit coupling a gap in r²SCAN is usually too narrow, unless the bands are inverted, so it needn't be nearer the real one than the gap without.", "r²SCAN can choose the wrong magnetic order, or give one to a crystal that really has none."], "structure": {"cell": {"a": 8.597}, "sites": [["Tl", "8c", 0.25, 0.25, 0.25], ["Ca", "2a", 0, 0, 0], ["Pu", "6b", 0, 0.5, 0.5], ["O", "12d", 0.25, 0, 0.5], ["O", "12e", 0.2772, 0, 0]], "relaxed_in": "r²SCAN", "before_relaxation": {"source": "a calculated one from the Alexandria database", "space_group": "Im-3m", "cell": {"a": 8.676}, "sites": [["Tl", "8c", 0.25, 0.25, 0.25], ["Ca", "2a", 0, 0, 0], ["Pu", "6b", 0, 0.5, 0.5], ["O", "12d", 0.25, 0, 0.5], ["O", "12e", 0.2763, 0, 0]]}}, "values": {"formation_energy_eV_per_atom": -2.223, "energy_above_hull_meV_per_atom": 69, "cohesive_energy_eV_per_atom": 4.93, "band_gap_eV": 0.42, "density_g_per_cm3": 9.31, "volume_Å3_per_atom": 15.88, "magnetic_order": "ferromagnetic", "kind_of_order_is_decided_in_this_method": true, "net_moment_μB_per_formula_unit": 6.0, "formation_energy_with_spin_orbit_eV_per_atom": -2.255, "band_gap_with_spin_orbit_eV": 0.2, "dimensions_of_bonding": 3, "is_polar": false, "nearest_neighbours_Å": {"Pu–O": 1.92, "Ca–O": 2.38, "Tl–O": 3.04}, "neighbours": {"Tl": "12 O (6 at 3.04 and 6 at 3.05 Å) [TlO₁₂ cuboctahedron]", "Ca": "6 O at 2.38 Å [CaO₆ octahedron]", "Pu": "6 O (2 at 1.92 and 4 at 2.15 Å, the nearest two 180° apart) [PuO₆ octahedron, uneven bonds]", "O1": "2 Pu at 2.15 Å (180° apart) and 4 Tl at 3.04 Å", "O2": "1 Pu at 1.92 Å, 1 Ca at 2.38 Å and 4 Tl at 3.05 Å"}, "shortest_distances_of_other_pairs_Å": {"Tl–Ca": 3.72, "Tl–Pu": 3.72}, "lowest_mixture_of_other_formulas": [{"formula": "CaPu5O12", "space_group": "C2/m", "share_of_atoms": 0.45, "formation_energy_eV_per_atom": -3.407, "structure_is_by_analogy": true}, {"formula": "Tl2O3", "space_group": "Ia-3", "share_of_atoms": 0.208, "formation_energy_eV_per_atom": -0.783, "structure_is_from": "the Materials Project"}, {"formula": "Tl4O3", "space_group": "P2_1/m", "share_of_atoms": 0.204, "formation_energy_eV_per_atom": -0.727, "structure_is_from": "the Materials Project"}, {"formula": "Ca2Pu2O7", "space_group": "P-1", "share_of_atoms": 0.138, "formation_energy_eV_per_atom": -3.253, "structure_is_by_analogy": true}], "energy_above_that_mixture_meV_per_atom": 69}, "notes_on_the_results": {"notes": ["Through its 12 O, Tl shares faces with 6 Tl, 2 Ca and 6 Pu, and corners with 12 Tl. Through its 6 O, Ca shares faces with 8 Tl, and corners with 6 Pu. Through its 6 O, Pu shares faces with 8 Tl, and corners with 2 Ca and 4 Pu (Pu–O–Pu 180°).", "Whether the band gap is direct is left open, since the calculated cell is nearly 4 copies of a smaller one, whose bands it folds together. r²SCAN puts the filled 5f levels of plutonium too high and the empty ones too low, so the real gap may be much wider than r²SCAN's, as it was by 1.5 to 2 eV in our tests of three dioxides."]}, "run_times": {"relaxation_and_ground_state": ["The learned potential PET-OMat, first guess at the structure, which DFT may not use (20 atoms): 13 s on 4 vCPUs (AMD EPYC).", "r²SCAN single point, 7 runs: from 6 s (20 atoms, 32 k-points, light settings) to 54 s (20 atoms, 5×5×5 k-mesh, spin-polarised) on 4 vCPUs, summing to 3.5 min.", "r²SCAN single point, 12 runs (spin-polarised): from 9 s (20 atoms, 3×3×3 k-mesh) to 6.9 min (40 atoms, 128 k-points) on 16 vCPUs, summing to 16 min.", "r²SCAN relaxation (20 atoms, 4×4×4 k-mesh, spin-polarised, 4 steps): 27 s on 16 vCPUs (Intel Xeon).", "r²SCAN single point with band energies, 3 runs (20 atoms, 256 k-points, spin-polarised): from 26 s (bands at 28 k-points) to 42 s (bands at 32 k-points) on 16 vCPUs (Intel Xeon), summing to 1.8 min.", "r²SCAN single point with band energies (20 atoms, 32 k-points, bands at 13 k-points, spin-polarised): 33 s on 4 vCPUs (AMD EPYC).", "r²SCAN+SOC single point with band energies, 2 runs (20 atoms, 32 k-points): 2.0 min (bands at 13 k-points) and 9.4 min (with a search for the band edges over many further k-points) on 16 vCPUs (Intel Xeon).", "Together these used 8.3 vCPU-hours."]}}